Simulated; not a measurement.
{"formula": "CuAlS2", "space_group": "I-42d", "property": "relaxed structure and ground state", "method": {"name": "MS2", "program": "VASP 6.6.1", "in_general": "The crystal is relaxed with density functional theory in VASP, a plane-wave PAW code, using MS2, a meta-GGA functional, with spin. DFT starts from a learned potential's guess (PET-MAD or PET-OMat) where that lies near the starting structure, and from the starting structure too where the guess goes far. A few collinear magnetic orders are tried wherever a moment survives, and the relaxation keeps the starting symmetry unless such an order lowers it. All this is at 0 K, for perfectly ordered crystals, without zero-point energy, spin–orbit coupling, a Hubbard U or long-range dispersion forces. VASP gives the energies, forces and stresses, and our own optimiser moves the atoms and the cell, with the stress corrected for the finite cutoff. In our tests, runs on one structure settled in states up to 0.17 eV per atom apart, and volumes were up to 8% too small."}, "values": {"volume_Å3_per_atom": 18.32, "density_g_per_cm3": 3.51, "formation_energy_eV_per_atom": -0.859, "band_gap_eV": 2.17, "least_direct_gap_eV": 2.17, "magnetic_order": "none"}, "structure": {"cell": {"a": 5.288, "c": 10.478}, "sites": [["Cu", "4a", 0, 0, 0], ["Al", "4b", 0, 0, 0.5], ["S", "8d", 0.2579, 0.25, 0.125]], "relaxed_in": "MS2", "starting_structure": "a measured one from the Crystallography Open Database", "before_relaxation": {"space_group": "I-42d", "cell": {"a": 5.334, "c": 10.444}, "sites": [["Cu", "4a", 0, 0, 0], ["Al", "4b", 0, 0, 0.5], ["S", "8d", 0.268, 0.25, 0.125]]}}, "measured": ["Measured at an unlisted temperature: a = 5.334 Å and c = 10.444 Å (Brandt et al., Solid State Communications, 1973; COD 9009930). The relaxed volume is 1.4% smaller. In the measured cell, the relaxed fractional coordinates put every atom within 0.06 Å of its measured place."], "notes_on_the_results": {"notes": ["Relaxed CuAlS₂: space group I-42d, 8 atoms in the primitive cell, 18.32 Å³ per atom, 3.51 g/cm³", "Neighbours: Cu has 4 S at 2.31 Å [CuS₄ tetrahedron]. Al has 4 S at 2.26 Å [AlS₄ tetrahedron]. S has 2 Al at 2.26 Å and 2 Cu at 2.31 Å. The shortest Cu–Cu distance is 3.72 Å, Cu–Al 3.72 Å and Al–Al 3.72 Å.", "Formation energy: −0.859 eV per atom, from fcc Cu (space group Fm-3m), fcc Al (space group Fm-3m) and orthorhombic S₈ (space group Fddd).", "Magnetism: no moments survive from a start with parallel spins.", "Band gap (MS2): 2.17 eV, direct, at Γ."]}, "run_times": {"this_calculation": ["VASP, MS2 single point, 2 runs (8 atoms): 2.2 min (147 k-points) and 3.5 min (32 k-points, spin-polarised, light settings) on 4 vCPUs (AMD EPYC).", "The learned potential PET-OMat, finite-difference Hessian to precondition DFT's relaxation (8 atoms): 9 s on 4 vCPUs (AMD EPYC).", "VASP, MS2 relaxation (8 atoms, 32 k-points, 3 steps): 2.4 min on 16 vCPUs (Intel Xeon).", "VASP, MS2 single point with band energies (8 atoms, 75 k-points, bands at 64 k-points): 5.8 min on 4 vCPUs (AMD EPYC).", "Together these used 85 vCPU-minutes."]}}